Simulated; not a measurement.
{"formula": "Sc3Ag2Al", "space_group": "P4/mmm", "property": "optical response and colour of a metal", "method": {"name": "r²SCAN", "program": "dft", "known_error": "In our tests on 21 metals, its reflectance near 633 nm missed the measured one by 4 percentage points in the median, but by 19 to 28 in copper, TiN and AuAl₂, and in an earlier test by 38 in VN."}, "notes": ["The spectrum is that of independent particles, without local fields or spin–orbit coupling. The free electrons' damping isn't calculated, but taken as 0.1 eV. The transitions between bands are smeared by 0.1 eV, and their lifetimes, which would smooth peaks and dips, are left out.", "A reflectance is a flat surface's at normal incidence, and the colour is that of its mirror reflection in daylight. They and ε are means over polarisations. The film is free-standing and has that mean ε, and the sunlight is AM1.5G. The sphere is far smaller than the wavelength, and a value for a range is a mean over photon energy.", "r²SCAN puts the filled d bands of Ag too high, so any transitions from them begin too low, in a true metal by some tenths of an eV.", "The lowest plasmon is taken as the first energy at which ε₁ rises through zero with an ε₂ under 2, or under 5 if that zero is sharp. The strongest peak of energy loss can lie far higher. Over 8 eV ε₁ often grazes zero, so the plasmon can be many eV wide, and another zero could have counted. Its energy hasn't been tested against measurement."], "structure": {"cell": {"a": 3.387, "c": 10.327}, "sites": [["Sc", "1a", 0, 0, 0], ["Sc", "2g", 0, 0, 0.3341], ["Ag", "2h", 0.5, 0.5, 0.1733], ["Al", "1d", 0.5, 0.5, 0.5]], "relaxed_in": "r²SCAN", "starting_structure": "a calculated one from the Open Quantum Materials Database"}, "values": {"unscreened_plasma_energy_of_free_electrons_eV": 3.82, "least_unscreened_plasma_energy_over_polarisations_eV": 2.87, "polarisation_of_plasmon_and_onset": "across c", "lowest_plasmon_eV": 12.09, "interband_onset_eV": null, "reflectance_percent": {"450 nm": 45, "550 nm": 51, "633 nm": 56, "650 nm": 56}, "permittivity_at_633_nm": {"ε1": -4.2, "ε2": 16}, "interband_ε2": {"0.5 eV": 54, "0.75 eV": 37, "1 eV": 21, "1.25 eV": 22, "1.5 eV": 21, "2 eV": 15, "3 eV": 8.5, "5 eV": 6.3}, "plasmonic_quality_−ε1/ε2_at_633_nm": 0.27, "colour_CIELAB": {"L*": 77, "a*": 2, "b*": 6, "C*": 7}, "sunlight_absorbed_by_an_opaque_piece_percent": 44, "daylight_through_a_10_nm_film_percent": 34, "width_of_hyperbolic_range_eV": 0.0, "absorption_of_a_small_sphere_in_water_um2_per_um3": {"400 to 700 nm": 23, "700 to 1350 nm": 6.7}, "mean_interband_ε2_from_800_to_2500_nm": 29}, "ground_state": {"method": "r²SCAN", "program": "dft", "energy_above_hull_meV_per_atom": 0, "magnetic_order": "none"}, "notes_on_the_results": {"notes": ["The free electrons' plasma energy is 3.82 eV (4.2 across c and 2.9 along c). The plasmon is given for light polarised across c, where the crystal conducts best. That polarisation's ε₁ first rises through zero at 1.13 eV, but with an ε₂ of 16 that is too damped to count as a plasmon. The lowest zero that is sharp, or has little loss, is the plasmon at 12.09 eV.", "Up to 8 eV, the mean ε₂ of the transitions between bands has a local peak of 9.9 at 6.4 eV. For light polarised across c, the ε₂ of the transitions between bands is already over 1 at 0.3 eV, the lowest energy that is looked at, so no onset is given. A clear window, in which it stays under 1 just above the plasmon, is looked for only where the plasmon lies under 5 eV.", "Between 0.5 and 5 eV, a small sphere of it in water absorbs with its most prominent peak at 4.36 eV, where its cross-section for each volume is 53 μm² per μm³ and ε is −0.13 + 7.1i for the polarisation that absorbs most. The sphere's plasmon needs ε₁ near −3.5 and a small ε₂.", "From 2.74 eV to 3.51 eV, ε₁ is negative for one polarisation and positive for another, and that is the widest of several such stretches. But to count as hyperbolic it has to be larger in size than ε₂ in both, and no such range is 0.05 eV wide. Within that stretch it comes nearest at 3.23 eV, where ε is −1.2 + 7.6i across c and 1.3 + 8.2i along c."]}, "run_times": {"this_property": ["r²SCAN single point with independent-particle optics (6 atoms, 486 k-points, 89 bands, k·p interpolation between the k-points): 50 s on 4 vCPUs (AMD EPYC)."]}}